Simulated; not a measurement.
{"formula": "In2TaCl6", "space_group": "I4/mmm", "property": "band gap", "method": {"name": "HSE06, without phonons or spin–orbit coupling", "program": "dft", "known_error": "In our one test on a magnet of a 4d or 5d metal HSE06's gap was about 2 eV wider than the measured one, and in 44 magnetic insulators of 3d metals it missed by 0.7 eV on average."}, "notes": ["Whether the gap is direct is judged in the zone of the magnetic cell, which is twice as large as the crystal's primitive cell and folds its bands.", "HSE06 with spin–orbit coupling isn't set up here for magnets.", "Spin–orbit coupling, which is left out, may change this gap.", "An atomic sphere holds only a third to three quarters of a 4d or 5d ion's spin.", "The remaining notes are on the crystal's structure and ground state.", "The magnetic orders were compared without spin–orbit coupling, which is strong on Ta, and can change which is lowest.", "r²SCAN+rVV10 can choose the wrong magnetic order, or give one to a crystal that really has none."], "values": {"band_gap_eV": 1.18, "gap_type": "indirect", "least_direct_gap_eV": 1.38, "band_gap_with_spin_orbit_eV": null, "sizes_of_the_largest_moments_within_atomic_spheres_μB": {"Ta": 0.53}}, "structure": {"cell": {"a": 7.196, "c": 9.153}, "sites": [["In", "4d", 0, 0.5, 0.25], ["Ta", "2a", 0, 0, 0], ["Cl", "4e", 0, 0, 0.2575], ["Cl", "8h", 0.2386, 0.2386, 0]], "relaxed_in": "r²SCAN+rVV10", "starting_structure": "a calculated one, made by putting other elements into a structure from the Materials Project or the Crystallography Open Database and relaxing it with the learned potential PET-OMat"}, "ground_state": {"method": "r²SCAN+rVV10", "program": "dft", "energy_above_hull_meV_per_atom": 46, "band_gap_eV": 0.23, "band_gap_with_spin_orbit_eV": 0.14, "magnetic_order": "antiferromagnetic"}, "notes_on_the_results": {"notes": ["The remaining notes are on the crystal's structure and ground state.", "The crystal's relaxation began in space group Fm-3m with 9 atoms in the primitive cell, and didn't keep that symmetry."]}, "run_times": {"this_property": ["HSE06 single point with band energies, 2 runs (18 atoms, 3×3×3 k-mesh, bands at 5 k-points, spin-polarised): 21 to 24 s each on 16 vCPUs (AMD EPYC)."]}}